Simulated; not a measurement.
{"formula": "KMgPO4·6H2O", "space_group": "Pmn2_1", "property": "large polarons", "method": {"name": "r²SCAN+rVV10, by Fröhlich's model and Feynman's solution of it, from the band masses, the Born charges and the vibrations at Γ, with the response to a field in r²SCAN", "program": "dft", "known_error": "In our tests on six simple semiconductors and halides, the electrons' coupling lay within 20% of the value that follows from measurements in five (listed by Devreese, arXiv:cond-mat/0004497) and was half of it in CuCl (whose measured phonon we took from memory), and holes, edges of d or f bands and compounds of Pb, Bi or Po weren't tested."}, "notes": ["Masses are in electron masses, at the polar phonons' energy from each band edge, and α is the Fröhlich coupling. The model leaves out short-range forces, which can trap a carrier whatever its α.", "Here k is in the reciprocal vectors of the cell that is given.", "The remaining notes are on the crystal's structure and ground state.", "The gap in r²SCAN+rVV10 is typically 20 to 30% too narrow, by our tests."], "caution": "Some of these results are doubtful; see the notes after them.", "values": {"electron_frohlich_coupling": null, "electron_polaron_binding_meV": null, "electron_polaron_mass_m_e": null, "hole_frohlich_coupling": null, "hole_polaron_binding_meV": null, "hole_polaron_mass_m_e": null, "mean_longitudinal_polar_phonon_meV": null}, "structure": {"cell": {"a": 6.814, "b": 6.1, "c": 11.001}, "sites": [["K", "2a", 0, 0.1338, 0.0066], ["Mg", "2a", 0, 0.1191, 0.3537], ["H", "2a", 0, 0.6682, 0.3883], ["H", "2a", 0, 0.7698, 0.5212], ["H", "4b", 0.1181, 0.5018, 0.2352], ["H", "4b", 0.204, 0.2864, 0.5458], ["H", "4b", 0.1757, 0.6782, 0.9251], ["H", "4b", 0.1783, 0.8824, 0.7085], ["H", "4b", 0.2497, 0.1297, 0.7192], ["P", "2a", 0, 0.5002, 0.7277], ["O", "2a", 0, 0.4365, 0.275], ["O", "2a", 0, 0.5179, 0.8669], ["O", "2a", 0, 0.7316, 0.6693], ["O", "2a", 0, 0.8065, 0.4331], ["O", "4b", 0.186, 0.3791, 0.6841], ["O", "4b", 0.206, 0.0241, 0.2286], ["O", "4b", 0.2288, 0.2206, 0.4646]], "relaxed_in": "r²SCAN+rVV10", "starting_structure": "a measured one from the Crystallography Open Database"}, "ground_state": {"method": "r²SCAN+rVV10", "program": "dft", "energy_above_hull_meV_per_atom": 0, "magnetic_order": "none"}, "notes_on_the_results": {"notes": ["A vibration at Γ is too near zero to tell whether the crystal would distort. It lies at 36i cm⁻¹, and its kinetic energy is 69% O and 17% K.", "ε∞ is 2.23. What follows is for the undistorted crystal, and leaves out any vibration that stays imaginary with the long wave's own field. By the others, 1/ε∞ − 1/ε₀, as a mean over directions, is 0.344. The longitudinal polar modes that screen most lie between 4 and 385 meV. One mean stands for them only roughly. Of all this, only ε∞ counts as a value.", "Electrons, at Γ: the conductivity mass is 0.51, and α uses ⟨√m⟩² = 0.51. Summed over the polar modes, α is 6.15, and with a mean phonon of 36 meV the length √(ħ/2mω) is 14.3 Å. The polaron is bound by 251 meV, and its mass is 3.9. The polaron's binding and mass are unsure, since so strongly coupled a carrier may well trap itself and hop, which a large polaron's model doesn't describe. None of these numbers for the electrons counts as a value, since the crystal may distort.", "Holes, at a point near k = (0.26, 0.5, 0.02): the conductivity mass is 9.9, and α uses ⟨√m⟩² = 15, over 2 bands. Summed over the polar modes, α is 34.75, and with a mean phonon of 35 meV the length √(ħ/2mω) is 2.7 Å. The polaron is bound by 4620 meV, and its mass is 1500000. With the band's anisotropy, the coupling is taken to add to the polaron's mass as α = 52.69 would in a round band. The bands' mixing, which is left out, would make the polaron heavier. By direction and band, the masses run from about 3.0 to 160 or more, so one mass stands for them only roughly. The polaron's binding and mass are unsure, since so strongly coupled a carrier may well trap itself and hop, which a large polaron's model doesn't describe. None of these numbers for the holes counts as a value, since the crystal may distort."]}, "run_times": {"this_property": ["r²SCAN+rVV10 finite-difference Γ-point phonons with their ground state (50 atoms, 24 k-points): 13 min on 16 vCPUs (Intel Xeon).", "r²SCAN DFPT permittivity and Born charges with their ground state (50 atoms, 24 k-points, further k-points of its own for the field's response): 27 s on 16 vCPUs (AMD EPYC).", "r²SCAN+rVV10 single point with band energies, 3 runs (50 atoms, 24 k-points): from 11 s (bands at 1 k-point) to 1.7 min (bands at 197 k-points) on 16 vCPUs (Intel Xeon), summing to 2.5 min.", "Together these used 4.2 vCPU-hours."]}}